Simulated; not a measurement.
{"formula": "YPu2I6", "space_group": "C2/m", "property": "orbital make-up of the electronic states", "method": {"name": "r²SCAN+rVV10, with Löwdin's projections of the states", "program": "our DFT code", "known_error": "In our tests on 61 crystals, our DFT code and VASP agreed within 0.05 eV on a centre and 1 point on a share nine times in ten, but another choice of orbitals often changes a share by 10 to 60% of itself, and typically moves a centre by 0.1 eV, or by 0.3 for an early metal's d and 0.7 for a metal's p."}, "notes": ["Our DFT code projects the states on free atoms' orbitals, made orthogonal by Löwdin's method, and our own script averages over energy, so counts and shares are approximate.", "A shell's centre is the mean energy of the middle 80% of its filled states, over all its element's atoms, and its marks are the means around their 10% and 90% points. Its count includes its share of the bonds, so a formally empty shell has one too.", "Energies are from the Fermi level, and states are counted down to −12 eV, or −17 for Y 4d, Pu 6d and I 5p. A shell may have gaps between its marks, so its centre is a mean and needn't be a level. Weight in a distant band can pull a mark far out, and the centre too.", "In reality the 5f states of Pu are much changed by spin–orbit coupling and by correlation, which are left out, so their figures are only a rough guide.", "Densities of states are of both spins, and are converged to about 5%, except beside narrow peaks and in dips. Those at the Fermi level are averaged over about 0.1 eV, so beside a steep edge they take in its tail.", "The rest of the states lies in shells that aren't named, such as most elements' outer s, or in no orbital, as between the atoms. Most metals' empty p shells aren't projected on, so their neighbours' counts and shares take in part of that weight.", "The d shells of Y and Pu are wide enough to take in part of the neighbours' states, so their weight in the filled states and at the Fermi level can be too high.", "These states are calculated without spin–orbit coupling, which would split I 5p.", "The remaining notes are on the crystal's structure and ground state.", "A partly filled 5f shell has several states in r²SCAN, and a calculation can end in one that is up to 0.1 eV per atom above the lowest, with another gap and another ranking of the magnetic orders. In our tests, r²SCAN's volumes for metals with moments on plutonium ran from 6% too small to 10% too large.", "The ground state's moments on plutonium are the spins alone, without the orbital moments that spin–orbit coupling brings. The real moments on plutonium, and their order, may be quite different, and in many such metals they vanish.", "DFT can miss strong correlation in the 5f bands of plutonium, so the real states at the Fermi level may be quite different.", "Without a U, r²SCAN+rVV10 can turn an insulating oxide or halide with moments into a metal.", "r²SCAN+rVV10 can give a metal moments that are too large, or that the real one lacks, and can choose the wrong order."], "caution": "The crystal's structure or ground state is in some doubt; see the notes after the results.", "values": {"filled_shells": {"Y 4d": {"electrons_per_atom": 2.0, "centre_eV": null, "lower_mark_eV": null, "upper_mark_eV": -0.2}, "Pu 6d": {"electrons_per_atom": 2.1, "centre_eV": null, "lower_mark_eV": null, "upper_mark_eV": -0.6}, "Pu 5f": {"electrons_per_atom": 5.6, "centre_eV": -0.97, "lower_mark_eV": -1.7, "upper_mark_eV": -0.3}, "I 5p": {"electrons_per_atom": 5.1, "centre_eV": -4.42, "lower_mark_eV": -5.6, "upper_mark_eV": -3.5}}, "states_at_the_fermi_level_per_eV_per_atom": 0.69, "mean_states_per_eV_per_atom_in_ranges_from_the_fermi_level": {"−1.5 to 0 eV": 0.95, "−0.3 to 0 eV": 0.63, "0 to 0.3 eV": 0.85, "0 to 1.5 eV": 0.7}, "shares_at_the_fermi_level_percent": {"Pu 5f": 66, "Y 4d": 19, "Pu 6d": 9, "I 5p": 4, "the rest": 2}, "states_at_the_fermi_level_per_eV_per_atom_of_its_element": {"Y 4d": 1.18, "Pu 6d": 0.27, "Pu 5f": 2.07, "I 5p": 0.042}}, "structure": {"cell": {"a": 16.702, "b": 4.134, "c": 10.455, "beta": 109.19}, "sites": [["Y", "2a", 0, 0, 0], ["Pu", "4i", 0.317, 0, 0.6399], ["I", "4i", 0.0272, 0, 0.3024], ["I", "4i", 0.3227, 0, 0.3407], ["I", "4i", 0.3595, 0, 0.9705]], "relaxed_in": "r²SCAN+rVV10", "starting_structure": "a calculated one from the Alexandria database"}, "ground_state": {"method": "r²SCAN+rVV10", "program": "our DFT code", "energy_above_hull_meV_per_atom": 29, "magnetic_order": "ferromagnetic", "kind_of_order_is_decided_in_this_method": false}, "notes_on_the_results": {"notes": ["Part of Y 4d lies far down, among the s bands, which pull its lower mark down to −10.9 eV, and can pull its centre too, which comes out at −4.18 eV, so neither is given as a value.", "Part of Pu 6d lies far down, among the s bands, which pull its lower mark down to −13.6 eV, and can pull its centre too, which comes out at −4.46 eV, so neither is given as a value.", "Within 1.5 eV of the Fermi level the density of states, per eV and atom and averaged over about 0.1 eV, is highest (1.39) at −1.05 eV. It stays above half of that from −1.53 to −0.53 eV, which reaches beyond those 1.5 eV. Within 1.5 eV of the Fermi level it is lowest (0.40) at +0.75 eV.", "The remaining notes are on the crystal's structure and ground state.", "The magnetic order is undecided, since the lowest states are too close to rank with confidence."]}, "run_times": {"this_property": ["Our DFT code, r²SCAN+rVV10 single point with density of states, 2 runs (9 atoms, 2,023-point k-mesh for the density of states, spin-polarised): 7.3 min (324 k-points) and 14 min (1,176 k-points) on 16 vCPUs (Intel Xeon)."]}}